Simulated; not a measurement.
{"formula": "CeYb3S6", "space_group": "P2_1/m", "property": "surface energy and work function", "of": {"face": "(1 0 0)", "termination": "S, with Yb at 0.31 Å beneath it as cut"}, "method": {"name": "r²SCAN+rVV10 on a slab", "program": "dft", "known_error": "In our r²SCAN tests on four faces of Fe and Ni, work functions were 0.25 to 1.0 eV too low, and Fe's mean surface energy matched measurement; other magnets' are untested."}, "notes": ["The slab was started in the crystal's magnetic order, and no other was tried at the face.", "Its f electrons can settle in other orbitals than the crystal's, which isn't checked directly. In our tests that moved a metal's surface energy by about 0.1 J/m², and made an oxide's far too high.", "The surface stress is rough: in our test on one face of a metal, it went from 0.8 to 1.9 N/m with the mesh and the thickness.", "The moments are sizes, for each element's outermost atoms, however deep those lie. Each is within a sphere whose radius is about 0.4 of its atom's shortest bond, so a change in that bond at the face changes the value by that alone.", "The cut breaks 14.0 Yb–S (2.70 to 2.78 Å) bonds per nm², for the two new faces together.", "The slab is bare and stoichiometric. A learned potential (PET-OMat) chose its cut and starting positions, from which r²SCAN+rVV10 relaxed it, with its middle held. A reconstruction may have been missed, and no other thickness was tried.", "The values leave out spin–orbit coupling.", "The remaining notes are on the crystal's structure and ground state.", "r²SCAN leaves the 4f electron of trivalent Ce at the Fermi level, which can make an insulator a metal. A partly filled 4f shell has several states in r²SCAN, and a calculation can end in one that is up to 0.1 eV per atom above the lowest. r²SCAN binds trivalent Yb too weakly, by about 0.6 eV for each Yb atom beyond its usual error, and divalent YbCl₂ by 0.4, in our tests against measurement. It also puts Yb's filled 4f levels too high, which narrows the gap of a compound of divalent Yb or closes it.", "r²SCAN+rVV10 can give a metal moments that are too large, or that the real one lacks, and can choose the wrong order."], "caution": "The crystal's structure or ground state is in some doubt; see the notes after the results.", "values": {"surface_energy_J_per_m2": 0.99, "work_function_eV": 5.01, "tensile_surface_stress_averaged_over_directions_N_per_m": 0.7, "outer_atoms_move_out_from_slab_middle_A": {"S": 0.15}, "moment_within_spheres_of_topmost_atoms_μB": {"Yb": 0.56, "Ce": 0.1}, "their_moment_within_spheres_in_the_crystal_μB": {"Yb": 0.66, "Ce": 0.4}}, "structure": {"cell": {"a": 11.171, "b": 3.939, "c": 10.859, "beta": 108.98}, "sites": [["Ce", "2e", 0.1972, 0.25, 0.051], ["Yb", "2e", 0, 0.25, 0.6773], ["Yb", "2e", 0.3355, 0.25, 0.443], ["Yb", "2e", 0.5866, 0.25, 0.1622], ["S", "2e", 0.1134, 0.25, 0.4795], ["S", "2e", 0.2495, 0.25, 0.8107], ["S", "2e", 0.5571, 0.25, 0.3932], ["S", "2e", 0.5975, 0.25, 0.9185], ["S", "2e", 0.7756, 0.25, 0.7416], ["S", "2e", 0.9605, 0.25, 0.111]], "relaxed_in": "r²SCAN+rVV10", "starting_structure": "a calculated one from the Materials Project", "slab": {"atoms": 20, "thickness_A": 10.6, "surface_cell": {"a": 3.94, "b": 10.86, "gamma": 90.0}}}, "ground_state": {"method": "r²SCAN+rVV10", "program": "dft", "energy_above_hull_meV_per_atom": 24, "magnetic_order": "ferrimagnetic", "kind_of_order_is_decided_in_this_method": false}, "notes_on_the_results": {"notes": ["The remaining notes are on the crystal's structure and ground state.", "The crystal's relaxation moved far from the starting structure.", "The magnetic order is undecided, since the runs disagree on how the lowest states rank.", "With an open 4f shell on Yb, the crystal may really have a gap: in our tests r²SCAN left none in NaYbS₂, to which HSE06 gave 2.2 eV."]}, "run_times": {"this_property": ["The learned potential PET-OMat, first guess at the structure, which DFT may not use (20 atoms): 8 s on 4 vCPUs (Intel Xeon).", "The learned potential PET-OMat, screening and relaxations of candidate slabs, 4 runs: from 63 s (at most 96 atoms, 1 face) to 5.3 min (at most 96 atoms, 13 faces) on 16 vCPUs (AMD EPYC), summing to 10 min.", "r²SCAN+rVV10 relaxation in a fixed cell, 4 runs (spin-polarised, cell with vacuum): from 72 s (20 atoms, 40 k-points, 5 steps) to 14 min (60 atoms, 20 k-points, 11 steps) on 16 vCPUs (Intel Xeon), summing to 24 min.", "r²SCAN+rVV10 single point, 7 runs (spin-polarised): from 64 s (20 atoms, 70 k-points, cell with vacuum) to 12 min (60 atoms, 28 k-points, cell with vacuum) on 16 vCPUs (Intel Xeon), summing to 27 min.", "Together these used 16 vCPU-hours.", "These runs were for 4 cuts of its faces together."]}}